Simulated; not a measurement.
{"material": "amorphous SiO₂/largely crystalline HfO₂ with an oxide layer of 75% Ta and 25% Al", "family": "dipole layers between amorphous silica and largely crystalline hafnia", "design": {"dopant": "Al", "codopant": "Ta", "share": 75}, "added_cations_1e14_per_cm2": {"Al": 1.81, "Ta": 5.44}, "method": "Learned potentials made this structure. NEP89 quenched the two films, and PET-MAD relaxed them, and then, with every mass set to 25 u, melted the middle of the stack at 5000 K, held it at 3200 K for 4.5 ps, cooled it to 1400 K in 9 ps and then to 100 K, and relaxed it. r²SCAN at 500 eV (PAW, Γ point, dipole correction) then relaxed it for up to 12 steps, towards 0.12 eV/Å. Atoms tagged 0 stayed where the potentials put them, and those tagged 2 moved as one body. The undoped stacks' and crystalline oxides' values were calculated beforehand in the DFT code, with the same PAW files. A threshold shift is the vacuum step of a blank, which is the same stack with a layer of HfO₂, less this stack's.", "check_against_measurements": "This method missed its check: for six elements, differences between mean shifts were 0.32 V off, where 0.25 was allowed and predicting no change gives 0.44. That supports a large change's direction, and not its size. The other quantities are unchecked. Measured with Al alone, in other stacks: +40 mV for each 10¹⁴/cm² (Suarez-Segovia et al., IEEE Electron Device Letters), and +0.12 V for 0.56 nm of its oxide (Zheng et al., IEEE Transactions on Electron Devices, 2022).", "limits": "There is no silicon channel, gate metal or fixed charge, and the layer was put at the interface by hand. The potentials have no explicit long-range electrostatics. PET-MAD's energies favour large dipoles more than r²SCAN's do, so it probably exaggerates differences between layers. The slab's free faces can set its gap. The melt's height is fixed by an assumed volume for each oxide, which the added thickness mostly repeats.", "note": "This is one small glass. Its step scatters from glass to glass by 0.6 to 1.2 V, depending on the layer, so only the mean of many is a prediction. A state's shares are as the DFT code divides it among the atoms, and another division would give other shares.", "zero_of_the_shifts": "The blank only adds HfO₂ to HfO₂, which should shift nothing, yet its vacuum step lies 0.26 ± 0.05 V from that of the stack with no layer, for an unknown cause. So the zero of these shifts is unsure by about that much, and those from the blank were mostly more negative than the measured ones.", "threshold_shift_of_all_cells_V": {"mean": 0.017, "standard_error": 0.079, "cells": 126, "mean_from_the_stack_with_no_layer": 0.278}, "r2SCAN": {"vacuum_step_hafnia_less_silica_eV": -0.769, "slab_gap_eV": 2.95, "highest_filled_state_shares": {"O": 0.96, "Si": 0.0, "Hf": 0.04, "Ta": 0.0, "Al": 0.0}, "lowest_empty_state_shares": {"O": 0.33, "Si": 0.0, "Hf": 0.02, "Ta": 0.64, "Al": 0.0}, "threshold_shift_V": -0.849, "largest_force_left_eV_per_angstrom": 0.08, "dopants": {"Al": {"effective_coordination_number": 4.35, "oxygen_bond_angstrom": 1.81, "share_of_its_oxygens_on_Si": 0.33, "share_of_its_oxygens_on_Hf": 0.56}, "Ta": {"effective_coordination_number": 4.96, "oxygen_bond_angstrom": 1.935, "share_of_its_oxygens_on_Si": 0.16, "share_of_its_oxygens_on_Hf": 0.64}}, "Si_O_Si_bridges": 43, "oxygens_on_one_Si": 10, "O_O_bonds": 0}, "structure_from_the_learned_potentials": {"cell_angstrom": [10.5, 10.5, 30.0], "elements": "O O O O O O Si Si O Si Si O Si Si O O O Si O O O O O Si O Si O O O O O O Si O O Si Si Si O Si O O O O Si O O O Si O O Si Si Si O Si O O O Si O Si O O O Si O O O Si O O O Hf O Hf O O Hf O O O O O Hf Hf O O O O O O Hf O Hf O O O O Hf O O O O O O Hf Hf Hf Hf O O Hf O O O Hf Hf O O O Hf O O O Hf Hf Hf O Hf O O O Hf Hf O O Hf O O O O O Hf Ta Ta O O O Ta O Al Ta Al O O O O O O O O O O O O O Ta Ta O", "tags": "01001011010111000000111110000110010111011001010100001110001000111111111121122112221212221211211211112221111212112222212221212222212112111211211111111111111111111111111111", "positions_angstrom": [[6.141, 8.973, 7.627], [9.847, 4.616, 11.069], [9.391, 1.949, 9.387], [10.166, 5.298, 6.581], [1.098, 7.702, 10.087], [6.963, 2.756, 8.74], [8.306, 3.183, 9.558], [2.979, 9.924, 13.317], [1.742, 6.793, 5.809], [4.614, 8.86, 10.849], [8.683, 5.002, 7.187], [9.041, 0.425, 11.442], [7.751, 3.554, 12.724], [6.679, 9.144, 13.071], [5.403, 3.307, 6.782], [3.148, 7.397, 7.986], [1.824, 9.548, 8.31], [3.17, 6.574, 6.581], [3.683, 3.306, 8.76], [4.172, 9.455, 9.377], [5.942, 9.456, 11.637], [6.467, 3.292, 13.63], [9.256, 7.09, 11.179], [3.408, 3.726, 10.304], [4.895, 7.271, 10.596], [0.199, 6.823, 6.332], [8.494, 9.266, 6.903], [4.538, 7.1, 5.853], [6.724, 8.22, 5.332], [3.29, 2.411, 11.227], [1.272, 3.408, 12.637], [7.877, 6.436, 6.966], [0.592, 8.653, 8.897], [1.964, 4.489, 10.376], [10.077, 9.801, 9.381], [9.043, 0.424, 9.831], [0.321, 7.445, 11.465], [6.154, 6.867, 14.894], [7.638, 0.006, 9.142], [8.536, 5.672, 11.324], [5.508, 7.924, 15.98], [3.407, 5.007, 6.833], [8.854, 4.558, 8.761], [1.051, 6.175, 12.176], [5.357, 8.448, 6.27], [8.09, 5.172, 12.82], [4.016, 9.436, 6.612], [4.06, 9.948, 14.492], [8.147, 7.855, 6.121], [7.968, 3.675, 6.502], [6.979, 1.038, 6.794], [7.304, 10.127, 7.615], [2.662, 2.464, 12.729], [5.508, 5.82, 10.212], [6.557, 10.192, 14.291], [4.506, 4.257, 7.749], [0.11, 7.644, 7.734], [5.345, 5.358, 8.662], [6.215, 7.618, 13.487], [3.329, 9.028, 8.061], [9.567, 7.525, 5.353], [6.842, 2.643, 7.13], [7.701, 3.235, 11.103], [8.274, 8.946, 12.906], [3.42, 9.222, 11.913], [9.52, 9.876, 12.568], [4.59, 4.679, 10.95], [8.609, 1.477, 15.852], [7.109, 5.813, 10.535], [0.899, 4.64, 11.589], [1.822, 8.929, 13.936], [10.057, 0.225, 13.85], [10.261, 3.549, 24.666], [3.696, 5.6, 16.623], [9.979, 5.367, 20.676], [10.26, 10.239, 23.141], [5.01, 9.121, 22.853], [4.66, 3.812, 18.845], [5.062, 9.984, 20.099], [5.009, 6.399, 22.654], [5.01, 3.869, 22.844], [6.758, 3.55, 24.664], [3.621, 4.878, 21.02], [8.51, 9.124, 22.848], [4.76, 3.138, 20.733], [6.76, 4.988, 23.134], [10.262, 6.355, 24.606], [10.258, 1.106, 24.618], [7.506, 2.148, 19.71], [1.509, 9.119, 22.849], [9.878, 2.463, 20.648], [2.141, 4.496, 16.087], [1.509, 7.647, 24.238], [5.173, 9.578, 18.078], [6.202, 7.856, 18.017], [8.511, 3.874, 22.852], [5.32, 7.913, 19.925], [2.663, 5.925, 18.36], [9.846, 3.998, 15.671], [5.423, 10.135, 15.942], [5.017, 1.148, 22.657], [8.51, 6.401, 22.651], [3.257, 8.795, 24.668], [6.845, 10.266, 20.97], [2.29, 7.401, 20.273], [2.388, 2.435, 17.878], [4.013, 6.345, 19.813], [1.51, 2.4, 24.242], [1.458, 9.296, 20.303], [5.009, 7.648, 24.241], [2.671, 7.257, 16.023], [10.304, 10.164, 21.023], [10.262, 4.986, 23.135], [3.26, 6.352, 24.61], [1.514, 6.396, 22.652], [10.258, 8.796, 24.665], [3.26, 10.233, 23.14], [0.803, 6.168, 19.39], [6.759, 6.356, 24.609], [6.76, 8.797, 24.666], [8.511, 1.154, 22.657], [1.286, 2.223, 19.847], [1.512, 3.867, 22.848], [0.178, 6.567, 14.633], [3.261, 3.546, 24.665], [3.261, 4.985, 23.135], [8.509, 7.651, 24.236], [5.011, 2.402, 24.239], [3.262, 1.104, 24.609], [8.614, 0.761, 20.623], [1.506, 1.147, 22.66], [6.651, 4.419, 20.976], [5.144, 6.179, 17.988], [6.76, 10.239, 23.142], [8.461, 4.043, 20.23], [8.267, 4.048, 18.241], [1.043, 1.956, 15.778], [8.51, 2.401, 24.243], [6.209, 1.504, 17.01], [0.176, 8.157, 19.021], [6.764, 1.107, 24.617], [1.048, 4.1, 19.054], [10.486, 5.661, 17.453], [8.199, 2.107, 17.764], [4.551, 2.3, 17.652], [9.049, 8.845, 17.924], [5.079, 5.632, 14.828], [3.716, 0.765, 16.706], [10.248, 2.211, 17.923], [9.923, 1.883, 14.708], [0.222, 8.904, 12.139], [5.054, 3.824, 14.46], [0.832, 3.675, 17.132], [1.923, 0.788, 17.105], [1.596, 0.309, 18.954], [2.321, 0.908, 13.086], [8.056, 7.564, 18.809], [4.691, 3.635, 16.229], [7.482, 9.212, 16.93], [2.913, 2.453, 20.826], [9.829, 7.939, 16.394], [3.655, 3.16, 13.745], [1.226, 9.75, 16.518], [7.612, 6.327, 15.516], [4.875, 1.404, 19.433], [3.274, 9.938, 20.964], [9.046, 2.78, 13.314], [9.48, 5.909, 15.822], [1.208, 8.197, 15.496], [8.887, 0.12, 18.659]]}, "structure_after_r2SCAN": {"cell_angstrom": [10.5, 10.5, 30.0], "elements": "O O O O O O Si Si O Si Si O Si Si O O O Si O O O O O Si O Si O O O O O O Si O O Si Si Si O Si O O O O Si O O O Si O O Si Si Si O Si O O O Si O Si O O O Si O O O Si O O O Hf O Hf O O Hf O O O O O Hf Hf O O O O O O Hf O Hf O O O O Hf O O O O O O Hf Hf Hf Hf O O Hf O O O Hf Hf O O O Hf O O O Hf Hf Hf O Hf O O O Hf Hf O O Hf O O O O O Hf Ta Ta O O O Ta O Al Ta Al O O O O O O O O O O O O O Ta Ta O", "tags": "01001011010111000000111110000110010111011001010100001110001000111111111121122112221212221211211211112221111212112222212221212222212112111211211111111111111111111111111111", "positions_angstrom": [[6.141, 8.973, 7.627], [9.772, 4.541, 11.062], [9.391, 1.949, 9.387], [10.166, 5.298, 6.581], [1.071, 7.699, 10.096], [6.963, 2.756, 8.74], [8.301, 3.183, 9.562], [2.782, 9.819, 13.267], [1.742, 6.793, 5.809], [4.494, 8.807, 10.858], [8.683, 5.002, 7.187], [8.968, 0.361, 11.442], [7.614, 3.51, 12.71], [6.504, 9.007, 13.112], [5.403, 3.307, 6.782], [3.148, 7.397, 7.986], [1.824, 9.548, 8.31], [3.17, 6.574, 6.581], [3.683, 3.306, 8.76], [4.172, 9.455, 9.377], [5.77, 9.401, 11.701], [6.299, 3.304, 13.586], [9.203, 7.006, 11.105], [3.347, 3.684, 10.298], [4.799, 7.228, 10.583], [0.199, 6.823, 6.332], [8.494, 9.266, 6.903], [4.538, 7.1, 5.853], [6.724, 8.22, 5.332], [3.198, 2.348, 11.184], [1.174, 3.335, 12.578], [7.877, 6.436, 6.966], [0.592, 8.653, 8.897], [1.905, 4.453, 10.351], [10.077, 9.801, 9.381], [9.039, 0.418, 9.835], [0.251, 7.385, 11.437], [5.859, 6.719, 14.904], [7.638, 0.006, 9.142], [8.469, 5.608, 11.334], [5.179, 7.752, 15.98], [3.407, 5.007, 6.833], [8.854, 4.558, 8.761], [0.972, 6.114, 12.155], [5.357, 8.448, 6.27], [8.047, 5.108, 12.839], [4.016, 9.436, 6.612], [3.892, 9.907, 14.402], [8.147, 7.855, 6.121], [7.968, 3.675, 6.502], [6.979, 1.038, 6.794], [7.304, 10.127, 7.615], [2.514, 2.34, 12.665], [5.44, 5.788, 10.226], [6.399, 10.0, 14.368], [4.506, 4.257, 7.749], [0.11, 7.644, 7.734], [5.345, 5.358, 8.662], [6.014, 7.481, 13.503], [3.329, 9.028, 8.061], [9.567, 7.525, 5.353], [6.842, 2.643, 7.13], [7.622, 3.234, 11.079], [8.087, 8.823, 12.839], [3.236, 9.103, 11.867], [9.343, 9.764, 12.562], [4.52, 4.64, 10.948], [8.246, 1.344, 15.811], [7.028, 5.787, 10.586], [0.83, 4.581, 11.561], [1.671, 8.81, 13.948], [9.803, 0.056, 13.903], [9.69, 3.319, 24.584], [3.364, 5.398, 16.634], [9.496, 5.129, 20.625], [9.689, 10.01, 23.059], [4.439, 8.892, 22.772], [4.134, 3.634, 18.794], [4.551, 9.786, 20.052], [4.438, 6.17, 22.572], [4.44, 3.64, 22.762], [6.187, 3.32, 24.582], [3.047, 4.657, 20.951], [7.939, 8.895, 22.766], [4.218, 2.93, 20.68], [6.189, 4.758, 23.052], [9.691, 6.126, 24.524], [9.687, 0.876, 24.536], [7.031, 1.972, 19.645], [0.938, 8.89, 22.767], [9.356, 2.263, 20.614], [1.836, 4.266, 16.102], [0.938, 7.418, 24.156], [4.804, 9.398, 18.053], [5.819, 7.667, 18.044], [7.94, 3.645, 22.77], [4.883, 7.74, 19.91], [2.282, 5.771, 18.331], [9.565, 3.824, 15.625], [5.157, 9.983, 15.952], [4.447, 0.919, 22.575], [7.939, 6.172, 22.57], [2.686, 8.566, 24.586], [6.32, 10.08, 20.9], [1.876, 7.198, 20.274], [1.996, 2.206, 17.89], [3.602, 6.138, 19.816], [0.939, 2.171, 24.161], [0.953, 9.068, 20.287], [4.438, 7.419, 24.159], [2.358, 7.067, 15.996], [9.769, 9.946, 20.951], [9.691, 4.756, 23.053], [2.69, 6.123, 24.528], [0.943, 6.167, 22.57], [9.687, 8.567, 24.583], [2.689, 10.004, 23.058], [0.41, 5.937, 19.422], [6.188, 6.126, 24.527], [6.189, 8.568, 24.585], [7.94, 0.924, 22.575], [0.762, 1.986, 19.852], [0.941, 3.638, 22.766], [-0.098, 6.412, 14.6], [2.69, 3.317, 24.583], [2.69, 4.756, 23.053], [7.938, 7.422, 24.154], [4.44, 2.172, 24.157], [2.692, 0.875, 24.527], [8.091, 0.552, 20.554], [0.935, 0.918, 22.578], [6.089, 4.249, 20.891], [4.786, 5.985, 18.003], [6.189, 10.01, 23.06], [7.937, 3.855, 20.197], [7.827, 3.872, 18.202], [0.709, 1.751, 15.81], [7.939, 2.172, 24.161], [5.834, 1.307, 16.983], [-0.242, 7.914, 19.009], [6.193, 0.877, 24.535], [0.702, 3.896, 19.075], [10.134, 5.447, 17.442], [7.797, 1.94, 17.725], [4.136, 2.11, 17.612], [8.682, 8.665, 17.875], [4.786, 5.489, 14.813], [3.339, 0.557, 16.697], [9.853, 2.066, 17.918], [9.616, 1.738, 14.73], [0.072, 8.813, 12.154], [4.852, 3.698, 14.461], [0.5, 3.491, 17.152], [1.549, 0.573, 17.111], [1.107, 0.092, 18.93], [2.108, 0.788, 12.973], [7.683, 7.414, 18.8], [4.424, 3.463, 16.208], [7.112, 9.022, 16.902], [2.417, 2.192, 20.793], [9.5, 7.746, 16.364], [3.505, 2.956, 13.731], [0.883, 9.536, 16.51], [7.3, 6.145, 15.527], [4.439, 1.222, 19.378], [2.757, 9.743, 20.903], [8.85, 2.641, 13.277], [9.182, 5.738, 15.778], [0.925, 8.021, 15.432], [8.464, -0.046, 18.593]]}, "run_times": ["melt and quench of 2 cells with the learned potential PET-MAD, 64 runs (170 atoms): 2,696 to 5,265 s each on 4 vCPUs (AMD EPYC, Intel Xeon).", "r²SCAN relaxation, 128 runs (170 atoms): 122 to 1,030 s each on 16 vCPUs (AMD EPYC, Intel Xeon).", "HSE06 single point, 4 runs (170 atoms): 577 to 1,175 s each on 16 vCPUs (Intel Xeon)."]}